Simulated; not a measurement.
{"formula": "Sc5Pd4Sn", "space_group": "P4/mmm", "property": "relaxed structure and formation energy", "method": {"name": "r²SCAN", "program": "dft", "known_error": "On alloys and other crystals with few anions or none in our tests, it missed measured formation enthalpies by 0.05 eV per atom and volumes by 1.5% on average. Its competing phases and elements may have used any of our builds. Put on one zero, their energies agreed within 0.13 meV per atom in nine of ten, but about one magnetic run in fifty ended in another state."}, "notes": ["A learned potential took the relaxation's first steps, and DFT finished it. No distortion of lower symmetry was looked for, except any that an order of spins or orbitals brings, so the crystal may be unstable against one.", "The values with spin–orbit coupling rest on a further run, with no atom moved. All the others leave it out.", "The hull is built from a list of measured and predicted phases of these elements, in the same method. Most of those were relaxed by a learned potential and then loosely by DFT, which in a few left the potential's cell as it was.", "In our tests the cohesive energies of 22 transition metals missed by 0.4 eV per atom on average, and a compound carries its elements' errors in proportion.", "The states at the Fermi level are averaged over about 0.1 eV.", "A label such as Sc1 counts that element's sites, in the structure's order.", "The formation energy is relative to hcp Sc (ferromagnetic in r²SCAN, unlike the real metal; the moments lower that metal by about 40 meV per Sc atom), fcc Pd (ferromagnetic in r²SCAN, unlike the real metal; the moments lower that metal by about 10 meV per Pd atom) and grey Sn.", "Our list of phases has no other structure of this formula, so none was compared.", "r²SCAN puts grey tin, the reference for Sn, about 0.1 eV per atom too far below white tin, the metal (against the real difference in Mehl et al., arXiv:2010.07168). So a metal's formation energy can be about 0.1 eV too high for each Sn atom, as our fit to measured intermetallics also finds, with a wide scatter. That changes its energy above the hull only where elemental Sn is a competing phase."], "structure": {"cell": {"a": 3.295, "c": 17.355}, "sites": [["Sc", "1a", 0, 0, 0], ["Sc", "2g", 0, 0, 0.1895], ["Sc", "2g", 0, 0, 0.3789], ["Pd", "2h", 0.5, 0.5, 0.0935], ["Pd", "2h", 0.5, 0.5, 0.2826], ["Sn", "1d", 0.5, 0.5, 0.5]], "relaxed_in": "r²SCAN", "before_relaxation": {"source": "a calculated one from the Alexandria database", "space_group": "P4/mmm", "cell": {"a": 3.296, "c": 17.546}, "sites": [["Sc", "1a", 0, 0, 0], ["Sc", "2g", 0, 0, 0.1908], ["Sc", "2g", 0, 0, 0.3808], ["Pd", "2h", 0.5, 0.5, 0.0943], ["Pd", "2h", 0.5, 0.5, 0.2836], ["Sn", "1d", 0.5, 0.5, 0.5]]}}, "values": {"formation_energy_eV_per_atom": -0.837, "energy_above_hull_meV_per_atom": 44, "cohesive_energy_eV_per_atom": 4.82, "band_gap_eV": 0.0, "states_at_fermi_level_per_eV_per_atom": 0.64, "unenhanced_sommerfeld_coefficient_mJ_per_K2_per_mol_of_atoms": 1.51, "density_g_per_cm3": 6.78, "volume_Å3_per_atom": 18.84, "magnetic_order": "none", "formation_energy_with_spin_orbit_eV_per_atom": -0.836, "band_gap_with_spin_orbit_eV": 0.0, "states_at_fermi_level_with_spin_orbit_per_eV_per_atom": 0.64, "dimensions_of_bonding": 3, "is_polar": false, "nearest_neighbours_Å": {"Sc–Pd": 2.83, "Sc–Sn": 3.14}, "neighbours": {"Sc1": "8 Pd at 2.84 Å and 6 Sc (2 at 3.29 and 4 at 3.30 Å)", "Sc2": "8 Pd (4 at 2.83 and 4 at 2.86 Å) and 6 Sc (2 at 3.29 and 4 at 3.30 Å)", "Sc3": "4 Pd at 2.87 Å, 4 Sn at 3.14 Å and 5 Sc (1 at 3.29 and 4 at 3.30 Å)", "Pd1": "8 Sc (4 at 2.84 and 4 at 2.86 Å) and 6 Pd (1 at 3.25, 1 at 3.28 and 4 at 3.30 Å)", "Pd2": "8 Sc (4 at 2.83 and 4 at 2.87 Å) and 5 Pd (1 at 3.28 and 4 at 3.30 Å)", "Sn": "8 Sc at 3.14 Å and 4 Sn at 3.30 Å"}, "shortest_distances_of_other_pairs_Å": {"Pd–Sn": 3.77}, "lowest_mixture_of_other_formulas": [{"formula": "ScPd", "space_group": "Pm-3m", "share_of_atoms": 0.64, "formation_energy_eV_per_atom": -0.908, "structure_is_from": "the Materials Project"}, {"formula": "Sc2Pd2Sn", "space_group": "P4/mbm", "share_of_atoms": 0.2, "formation_energy_eV_per_atom": -0.9, "structure_is_by_analogy": true}, {"formula": "Sc5Sn3", "space_group": "P6_3/mcm", "share_of_atoms": 0.16, "formation_energy_eV_per_atom": -0.753, "structure_is_from": "the Materials Project"}], "energy_above_that_mixture_meV_per_atom": 44}, "notes_on_the_results": {"notes": ["No lower state came from starting with parallel or opposed spins."]}, "run_times": {"relaxation_and_ground_state": ["The learned potential PET-MAD, first guess at the structure, which DFT may not use (10 atoms): 13 s on 4 vCPUs (AMD EPYC).", "r²SCAN single point, 11 runs: from 8 s (10 atoms, 196 k-points, light settings) to 35 s (20 atoms, 81 k-points, spin-polarised, light settings) on 4 vCPUs (AMD EPYC), summing to 3.4 min.", "r²SCAN single point, 2 runs (20 atoms, spin-polarised, light settings): 18 s (98 k-points) and 19 s (128 k-points) on 16 vCPUs (AMD EPYC).", "r²SCAN relaxation, 2 runs (10 atoms, 4 steps): 11 s (256 k-points) and 14 s (484 k-points) on 16 vCPUs (AMD EPYC).", "r²SCAN single point with band energies (10 atoms, 288 k-points, bands at 141 k-points): 10 s on 16 vCPUs (AMD EPYC).", "r²SCAN single point with density of states (10 atoms, 98 k-points, 784-point k-mesh for the density of states): 15 s on 4 vCPUs (AMD EPYC).", "r²SCAN+SOC single point with density of states (10 atoms, 98 k-points, 784-point k-mesh for the density of states): 22 s on 16 vCPUs (AMD EPYC).", "Together these used 41 vCPU-minutes."]}}